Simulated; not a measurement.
{"formula": "Nb0.5V1.5CAs", "space_group": "P6_3/mmc", "property": "random alloy", "of": {"alloy": "(Nb1-xVx)2CAs", "x": 0.75}, "method": {"name": "r²SCAN on a special quasirandom cell of 64 atoms, at 0 K and without the entropy of mixing", "program": "The DFT code, and icet 4.0 for the arrangement", "known_error": "We have no test on such alloys, and in our tests on eight alloys of two metals, the mixing energy missed the measured or fitted one by 17 meV per atom on average, and by 48 in Cu–Au."}, "notes": ["Neither end member was found to have moments, and the cell was calculated without spin.", "The distances are means over each shared site's 3 nearest atoms.", "The formation energy is relative to bcc V, bcc Nb, graphite and black As (not its usual form)."], "values": {"mixing_energy_meV_per_atom": 30.7, "interaction_parameter_eV_per_shared_site": 0.328, "formation_energy_eV_per_atom": -0.622, "density_g_per_cm3": 6.98, "volume_Å3_per_atom": 12.49, "volume_above_vegards_law_percent": 0.7, "mean_nearest_neighbour_distances_Å": {"Nb–C": 2.18, "V–C": 2.09}}, "structure": {"cell": {"a": 3.174, "c": 11.448}, "sites": [[{"Nb": 0.25, "V": 0.75}, "4f", "1/3", "2/3", 0.592], ["C", "2a", 0, 0, 0], ["As", "2c", "1/3", "2/3", 0.25]], "relaxed_in": "r²SCAN", "starting_structure": "one between the relaxed Nb2CAs and V2CAs, both begun in the structure of Nb2CAs, which is a calculated one from the Materials Project"}, "ground_state": {"method": "r²SCAN", "program": "dft", "energy_above_hull_meV_per_atom": 51}, "notes_on_the_results": {"notes": ["Among measured and predicted phases the hull is of V6C5 (P3_112), VAs (Cmcm), Nb3CAs2 (P6_3/mmc) and NbAs2 (C2/m), and lies 20 meV per atom below the end members in this structure, from which the mixing energy is taken.", "The mixing energy takes the end members on the cell's own k-points, and would be 30.7 meV per atom with them on their usual meshes. In our tests on small cells of metals, the k-points left errors of up to 4 meV per atom in the mixing energy.", "The structure is the supercell's average, in Nb2CAs's symmetry, and the atoms lie up to 0.13 Å from its sites. A learned potential took the relaxation's first steps, and DFT finished it."]}, "run_times": {"this_property": ["r²SCAN single point, 5 runs (8 atoms): from 6 s (363 k-points, light settings) to 11 s (363 k-points, spin-polarised, light settings) on 4 vCPUs (AMD EPYC), summing to 44 s.", "r²SCAN relaxation (8 atoms, 484 k-points, 5 steps): 13 s on 4 vCPUs (AMD EPYC).", "r²SCAN single point with band energies (8 atoms, 576 k-points, bands at 184 k-points): 19 s on 4 vCPUs (AMD EPYC).", "The learned potential PET-OMat, first guess at the structure, which DFT may not use (8 atoms): 8 s on 4 vCPUs (Intel Xeon).", "r²SCAN single point, 10 runs (8 atoms): from 8 s (484 k-points, light settings) to 16 s (484 k-points, spin-polarised, light settings) on 4 vCPUs (AMD EPYC), summing to 1.8 min.", "r²SCAN single point, 5 runs: from 10 s (16 atoms, 288 k-points, spin-polarised, light settings) to 3.8 min (64 atoms, 120 k-points) on 16 vCPUs (AMD EPYC), summing to 4.8 min.", "r²SCAN relaxation (8 atoms, 576 k-points, 6 steps): 13 s on 4 vCPUs (AMD EPYC).", "r²SCAN relaxation (64 atoms, 75 k-points, 4 steps): 3.7 min on 16 vCPUs (AMD EPYC).", "r²SCAN single point with band energies (8 atoms, 676 k-points, bands at 204 k-points): 12 s on 4 vCPUs (AMD EPYC).", "The learned potential PET-MAD, relaxations of the shaken end members, with the choice of their supercell (64 atoms): 21 s on 4 vCPUs (Intel Xeon).", "icet and the learned potential PET-MAD, search for a special quasirandom structure, and its relaxation to start DFT from (64 atoms): 26 s on 4 vCPUs (Intel Xeon).", "Together these used 2.5 vCPU-hours.", "Its runs, timed or not, include those on its pure end members."]}}